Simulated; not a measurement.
{"series": "The ions of MCp(CO)(thf), in the gas", "what_changes": "the central atom, M", "about": "These values are gathered from the members' own records, and the series may have further members that aren't given here. A pair of members is compared in the methods that have both. The methods disagree on it if two put it in opposite orders, each by more than any stated margin, and it's otherwise too close to tell if one is within that margin. Signs are counted likewise. A percentage is null where the mean size is within the margin. Agreement between methods doesn't show that they're right.", "quantities": [{"quantity": "the vertical ionisation energy, in eV", "methods_and_checks": ["Single points in PySCF, in a triple-zeta basis with diffuse functions (quadruple zeta for CCSD(T)), on ωB97X-D3(BJ) structures, with a shared spin–orbit shift and, unless the value is vertical, zero-point energy. A member may never have been made. The check that follows covers only the members that are marked as within it. On 24 measured vertical ionisation energies of transition metals' compounds (d⁰ and d¹⁰ halides and oxides, metallocenes and two carbonyls), ωB97M-V is off by a mean of 0.22 eV (2.3%), which passes the limit of 5% that was set beforehand, as do its trends."], "members": [{"member": "CoCp(CO)(thf)", "note": "The methods disagree on the spin of CoCp(CO)(thf): the singlet is lower in B2GP-PLYP-D3(BJ), by up to 0.58 eV. The relaxed CoCp(CO)(thf) is taken as the triplet in every method. In ωB97M-V, CoCp(CO)(thf)⁺ at the neutral's structure is a mixture of spins (⟨S²⟩ is 0.92, against 0.75 for a pure doublet), and no energy is corrected for that. Its own record has more doubts.", "ωB97M-V": 6.31, "PBE0-D3(BJ)": 6.35, "r²SCAN-D4": 6.21, "B2GP-PLYP-D3(BJ)": 6.2}, {"member": "RhCp(CO)(thf)", "ωB97M-V": 6.32, "PBE0-D3(BJ)": 6.24, "r²SCAN-D4": 6.21, "B2GP-PLYP-D3(BJ)": 6.38}, {"member": "IrCp(CO)(thf)", "ωB97M-V": 6.11, "PBE0-D3(BJ)": 6.06, "r²SCAN-D4": 6.02, "B2GP-PLYP-D3(BJ)": 6.17}], "agreement": {"margin": 0.05, "all methods": {"on_each_member's_sign": {"agree": 3, "disagree": 0}, "on_each_pair's_order": {"agree": 1, "disagree": 1, "too_close_to_tell": 1}}, "PBE0-D3(BJ) against ωB97M-V": {"on_each_member's_sign": {"agree": 3, "disagree": 0}, "on_each_pair's_order": {"agree": 2, "disagree": 0, "too_close_to_tell": 1}, "mean_difference": -0.03, "mean_absolute_difference_as_percent_of_the_mean_size": 0.9, "mean_absolute_difference_in_changes_between_members_as_percent_of_their_mean_size": 57.1}, "r²SCAN-D4 against ωB97M-V": {"on_each_member's_sign": {"agree": 3, "disagree": 0}, "on_each_pair's_order": {"agree": 2, "disagree": 0, "too_close_to_tell": 1}, "mean_difference": -0.1, "mean_absolute_difference_as_percent_of_the_mean_size": 1.6, "mean_absolute_difference_in_changes_between_members_as_percent_of_their_mean_size": 9.5}, "B2GP-PLYP-D3(BJ) against ωB97M-V": {"on_each_member's_sign": {"agree": 3, "disagree": 0}, "on_each_pair's_order": {"agree": 1, "disagree": 0, "too_close_to_tell": 2}, "mean_difference": 0.00333, "mean_absolute_difference_as_percent_of_the_mean_size": 1.2, "mean_absolute_difference_in_changes_between_members_as_percent_of_their_mean_size": 81.0}}}, {"quantity": "the adiabatic ionisation energy, in eV", "methods_and_checks": ["Single points in PySCF, in a triple-zeta basis with diffuse functions (quadruple zeta for CCSD(T)), on ωB97X-D3(BJ) structures, with a shared spin–orbit shift and, unless the value is vertical, zero-point energy. A member may never have been made. Each ion has the lowest form that any start reached. Other isomers weren't searched for, and may lie lower. The check that follows covers only the members that are marked as within it. On 23 measured adiabatic ionisation energies of transition metals' compounds (small oxides, carbonyls, Cp compounds and three monofluorides), ωB97M-V is off by a mean of 0.22 eV (2.9%), which passes the limit of 5% that was set beforehand, as do its trends."], "members": [{"member": "CoCp(CO)(thf)", "note": "The methods disagree on the spin of CoCp(CO)(thf): the singlet is lower in B2GP-PLYP-D3(BJ), by up to 0.58 eV. The relaxed CoCp(CO)(thf) is taken as the triplet in every method. In the reference determinant of B2GP-PLYP-D3(BJ), CoCp(CO)(thf) is a mixture of spins (⟨S²⟩ is 2.51, against 2.00 for a pure triplet), which makes B2GP-PLYP-D3(BJ) less sure. Its own record has more doubts.", "ωB97M-V": 5.77, "PBE0-D3(BJ)": 5.86, "r²SCAN-D4": 5.7, "B2GP-PLYP-D3(BJ)": 5.52}, {"member": "RhCp(CO)(thf)", "ωB97M-V": 5.93, "PBE0-D3(BJ)": 5.92, "r²SCAN-D4": 5.96, "B2GP-PLYP-D3(BJ)": 6.09}, {"member": "IrCp(CO)(thf)", "ωB97M-V": 5.82, "PBE0-D3(BJ)": 5.82, "r²SCAN-D4": 5.84, "B2GP-PLYP-D3(BJ)": 5.96}], "agreement": {"margin": 0.05, "all methods": {"on_each_member's_sign": {"agree": 3, "disagree": 0}, "on_each_pair's_order": {"agree": 2, "disagree": 0, "too_close_to_tell": 1}}, "PBE0-D3(BJ) against ωB97M-V": {"on_each_member's_sign": {"agree": 3, "disagree": 0}, "on_each_pair's_order": {"agree": 2, "disagree": 0, "too_close_to_tell": 1}, "mean_difference": 0.0267, "mean_absolute_difference_as_percent_of_the_mean_size": 0.6, "mean_absolute_difference_in_changes_between_members_as_percent_of_their_mean_size": 62.5}, "r²SCAN-D4 against ωB97M-V": {"on_each_member's_sign": {"agree": 3, "disagree": 0}, "on_each_pair's_order": {"agree": 2, "disagree": 0, "too_close_to_tell": 1}, "mean_difference": -0.00667, "mean_absolute_difference_as_percent_of_the_mean_size": 0.7, "mean_absolute_difference_in_changes_between_members_as_percent_of_their_mean_size": 62.5}, "B2GP-PLYP-D3(BJ) against ωB97M-V": {"on_each_member's_sign": {"agree": 3, "disagree": 0}, "on_each_pair's_order": {"agree": 2, "disagree": 0, "too_close_to_tell": 1}, "mean_difference": 0.0167, "mean_absolute_difference_as_percent_of_the_mean_size": 3.1, "mean_absolute_difference_in_changes_between_members_as_percent_of_their_mean_size": 256.2}}}, {"quantity": "the adiabatic electron affinity, in eV", "methods_and_checks": ["Single points in PySCF, in a triple-zeta basis with diffuse functions (quadruple zeta for CCSD(T)), on ωB97X-D3(BJ) structures, with a shared spin–orbit shift and, unless the value is vertical, zero-point energy. A member may never have been made. Each ion has the lowest form that any start reached. Other isomers weren't searched for, and may lie lower. The check that follows covers only the members that are marked as within it. On 36 measured adiabatic electron affinities of transition metals' compounds (mostly oxides and carbonyls, with only two halides), ωB97M-V is off by a mean of 0.20 eV (9.8%), which passes the limit of 12% that was set beforehand, as do its trends."], "members": [{"member": "CoCp(CO)(thf)", "note": "CoCp(CO)(thf)⁻ has 1 stretched or broken Co–O bond (4.44 Å). Without the long bond, its pieces are C6H5CoO (Hirshfeld charge -0.91) and C4H8O (Hirshfeld charge -0.09). So this value isn't comparable with an intact ion's. The methods disagree on the spin of CoCp(CO)(thf): the singlet is lower in B2GP-PLYP-D3(BJ), by up to 0.58 eV. The relaxed CoCp(CO)(thf) is taken as the triplet in every method. In the reference determinant of B2GP-PLYP-D3(BJ), CoCp(CO)(thf) is a mixture of spins (⟨S²⟩ is 2.51, against 2.00 for a pure triplet), which makes B2GP-PLYP-D3(BJ) less sure. Its own record has more doubts.", "ωB97M-V": 0.69, "PBE0-D3(BJ)": 0.72, "r²SCAN-D4": 0.95, "B2GP-PLYP-D3(BJ)": 0.85}, {"member": "RhCp(CO)(thf)", "note": "RhCp(CO)(thf)⁻ has 1 stretched or broken Rh–O bond (4.43 Å). Without the long bond, its pieces are C6H5ORh (Hirshfeld charge -0.90) and C4H8O (Hirshfeld charge -0.11). So this value isn't comparable with an intact ion's.", "ωB97M-V": 0.82, "PBE0-D3(BJ)": 0.91, "r²SCAN-D4": 0.95, "B2GP-PLYP-D3(BJ)": 0.88}, {"member": "IrCp(CO)(thf)", "note": "IrCp(CO)(thf)⁻ has 1 stretched or broken Ir–O bond (4.88 Å). Without the long bond, its pieces are C6H5IrO (Hirshfeld charge -0.88) and C4H8O (Hirshfeld charge -0.13). So this value isn't comparable with an intact ion's.", "ωB97M-V": 0.78, "PBE0-D3(BJ)": 0.87, "r²SCAN-D4": 0.95, "B2GP-PLYP-D3(BJ)": 0.82}], "agreement": {"margin": 0.05, "all methods": {"on_each_member's_sign": {"agree": 3, "disagree": 0}, "on_each_pair's_order": {"agree": 0, "disagree": 0, "too_close_to_tell": 3}}, "PBE0-D3(BJ) against ωB97M-V": {"on_each_member's_sign": {"agree": 3, "disagree": 0}, "on_each_pair's_order": {"agree": 2, "disagree": 0, "too_close_to_tell": 1}, "mean_difference": 0.07, "mean_absolute_difference_as_percent_of_the_mean_size": 9.2, "mean_absolute_difference_in_changes_between_members_as_percent_of_their_mean_size": 46.2}, "r²SCAN-D4 against ωB97M-V": {"on_each_member's_sign": {"agree": 3, "disagree": 0}, "on_each_pair's_order": {"agree": 0, "disagree": 0, "too_close_to_tell": 3}, "mean_difference": 0.187, "mean_absolute_difference_as_percent_of_the_mean_size": 24.5, "mean_absolute_difference_in_changes_between_members_as_percent_of_their_mean_size": 100.0}, "B2GP-PLYP-D3(BJ) against ωB97M-V": {"on_each_member's_sign": {"agree": 3, "disagree": 0}, "on_each_pair's_order": {"agree": 0, "disagree": 0, "too_close_to_tell": 3}, "mean_difference": 0.0867, "mean_absolute_difference_as_percent_of_the_mean_size": 11.4, "mean_absolute_difference_in_changes_between_members_as_percent_of_their_mean_size": 92.3}}}, {"quantity": "the peak of the total cross section for ionisation by electrons, in Å²", "methods_and_checks": ["The binary-encounter-Bethe (BEB) model, on PySCF's Hartree–Fock orbitals with its threshold moved to DFT's ionisation energy, or on G₀W₀'s levels from ωB97X-D3(BJ). Both have core potentials beyond Ne. On 1 measured peak cross section of a transition metal's compound, BEB on Hartree–Fock's levels is off by 0.30 Å² (2.0%), but that is too few to judge."], "members": [{"member": "CoCp(CO)(thf)", "note": "The methods disagree on the spin of CoCp(CO)(thf): the singlet is lower in B2GP-PLYP-D3(BJ), by up to 0.58 eV. The relaxed CoCp(CO)(thf) is taken as the triplet in every method. In the reference determinant of B2GP-PLYP-D3(BJ), CoCp(CO)(thf) is a mixture of spins (⟨S²⟩ is 2.51, against 2.00 for a pure triplet), which makes B2GP-PLYP-D3(BJ) less sure.", "BEB on Hartree–Fock's levels": 27.3, "BEB on G₀W₀'s levels": 32.5}, {"member": "RhCp(CO)(thf)", "BEB on Hartree–Fock's levels": 30.6, "BEB on G₀W₀'s levels": 36.4}, {"member": "IrCp(CO)(thf)", "BEB on Hartree–Fock's levels": 31.4, "BEB on G₀W₀'s levels": 37.3}], "agreement": {"BEB on G₀W₀'s levels against BEB on Hartree–Fock's levels": {"on_each_member's_sign": {"agree": 3, "disagree": 0}, "on_each_pair's_order": {"agree": 3, "disagree": 0}, "mean_difference": 5.63, "mean_absolute_difference_as_percent_of_the_mean_size": 18.9, "mean_absolute_difference_in_changes_between_members_as_percent_of_their_mean_size": 17.1}}}, {"quantity": "the mean static electronic polarisability, in Å³", "methods_and_checks": ["ωB97M-V without its VV10 term, in PySCF, with all electrons in x2c-TZVPPall and diffuse functions. The polarisability is the electronic part alone, from the dipole in small static fields. The check that follows covers only the members that are marked as within it. On 16 measured polarisabilities (of hydrides, halides, three metallocenes and OsO4), ωB97M-V is off by a mean of 0.31 Å³ (3.6%), which passes the limit of 6% that was set beforehand, as do its trends."], "members": [{"member": "CoCp(CO)(thf)", "note": "The methods disagree on the spin of CoCp(CO)(thf): the singlet is lower in B2GP-PLYP-D3(BJ), by up to 0.58 eV. The relaxed CoCp(CO)(thf) is taken as the triplet in every method. In the reference determinant of B2GP-PLYP-D3(BJ), CoCp(CO)(thf) is a mixture of spins (⟨S²⟩ is 2.51, against 2.00 for a pure triplet), which makes B2GP-PLYP-D3(BJ) less sure.", "ωB97M-V": 21.9}, {"member": "RhCp(CO)(thf)", "ωB97M-V": 22.8}, {"member": "IrCp(CO)(thf)", "ωB97M-V": 23.0}]}]}